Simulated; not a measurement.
{"material": "amorphous In₀.₆Y₀.₄O₀.₉₁N₀.₃₉ on GaAs", "family": "amorphous insulators on silicon, germanium and other cubic channels", "design": {"channel": "GaAs", "host": "In", "guest": "Y", "share": 0.4, "nitrogen": 0.3}, "what": "one cell of amorphous In₀.₆Y₀.₄O₀.₉₁N₀.₃₉", "formula": "In30Y20N20O45", "method": "Quenched from the melt with the learned potential PET-MAD, which also gave the vibrations, and relaxed with its cell in r²SCAN (our DFT code). The gap with vibrations is from one snapshot, so its difference from the gap at rest is noisy. A gap is at Γ. It passes over one filled level for every 20 anions, and up to as many empty ones that are spread over fewer than ten atoms. The optical permittivity is from r²SCAN in VASP.", "check_against_measurements": {"summary": "This method failed its check, against internal photoemission from one group on 12 channels and photoemission from seven groups on silicon. Between channels, a change in the insulator's conduction edge over the channel's valence edge was 0.68 eV off (root mean square), where 0.5 was allowed and predicting no change gives 0.70. A change of insulator was 0.69 eV off for electrons, against 0.64, and 0.87 for holes, against 0.92. Without silica, both were about twice as far off as predicting no change. Against internal photoemission, the conduction edges of insulators other than silica lay 0.5 eV too low on silicon, on average, and 0.5 eV too high on germanium. Barriers for holes were 0.7 eV too high on average, and Al₂O₃'s and HfO₂'s on silicon 0.9 to 2.3 eV too high. Nine of the alloy channels weren't compared, SiGe among them. The channel's gap, which the barrier for electrons subtracts, is unchecked, as are the density, the permittivity and the bonds.", "properties": {}}, "caveats": ["By our own rule, a cell is partly crystallised if its cations' strongest Bragg peak is over half a perfect crystal's. Glassy ones have 0.15 to 0.4 of it, and some lie between.", "The hybrid's gaps of these glasses can miss those of real films by about 2 eV either way. Silica's is 9.9 eV against a measured 8.9 (Afanas'ev and Stesmans, 2000)."], "quench_ps": 13.8, "partly_crystallised": false, "density_g_cm3": 5.774, "optical_permittivity_zz": 5.023, "gap_ev": {"r2scan": 1.45, "hse06": 2.189, "dielectric_dependent_pbe0": 2.527, "dielectric_dependent_pbe0_with_vibrations": 2.482}, "cations": {"In": {"anions_around": 4.3, "median_bond_angstrom": 2.143}, "Y": {"anions_around": 5.9, "median_bond_angstrom": 2.301}}, "largest_force_left_ev_angstrom": 0.029, "structure_from_learned_potential": {"lattice_angstrom": [[12.162, 0.0, 0.0], [0.0, 12.162, 0.0], [0.0, 0.0, 12.162]], "sites_fractional": [["N", 0.7159, 0.2232, 0.5017], ["O", 0.3285, 0.2786, 0.7267], ["Y", 0.783, 0.4571, 0.0737], ["N", 0.523, 0.9454, 0.2206], ["In", 0.7058, 0.2333, 0.6765], ["In", 0.5871, 0.0858, 0.1226], ["In", 0.5356, 0.322, 0.9682], ["In", 0.8327, 0.3521, 0.4796], ["N", 0.0717, 0.654, 0.2587], ["Y", 0.8729, 0.9159, 0.4645], ["O", 0.3423, 0.0041, 0.4618], ["In", 0.93, 0.3766, 0.758], ["Y", 0.7818, 0.9339, 0.7568], ["O", 0.9298, 0.1181, 0.0553], ["In", 0.2344, 0.6454, 0.6542], ["Y", 0.0664, 0.2338, 0.106], ["In", 0.4003, 0.6351, 0.3735], ["O", 0.8638, 0.5374, 0.2181], ["O", 0.6368, 0.0886, 0.7226], ["In", 0.1816, 0.2807, 0.8163], ["O", 0.1257, 0.8948, 0.3423], ["In", 0.0152, 0.045, 0.9105], ["O", 0.6275, 0.4151, 0.3649], ["In", 0.1203, 0.7338, 0.4029], ["O", 0.3127, 0.0135, 0.1892], ["O", 0.0483, 0.5097, 0.4783], ["In", 0.3374, 0.161, 0.5934], ["Y", 0.9291, 0.6106, 0.5818], ["O", 0.9319, 0.3195, 0.3425], ["O", 0.2182, 0.2857, 0.9916], ["N", 0.8267, 0.0292, 0.2996], ["O", 0.1177, 0.4055, 0.1635], ["O", 0.9825, 0.0685, 0.4724], ["In", 0.6849, 0.4818, 0.7735], ["O", 0.2231, 0.5571, 0.03], ["O", 0.1724, 0.9383, 0.6051], ["N", 0.58, 0.8939, 0.8013], ["O", 0.3981, 0.0379, 0.6996], ["O", 0.6826, 0.3044, 0.0643], ["In", 0.8378, 0.9857, 0.1316], ["Y", 0.2463, 0.9601, 0.7996], ["In", 0.0026, 0.1263, 0.6411], ["Y", 0.1305, 0.9637, 0.1758], ["Y", 0.8422, 0.6694, 0.8575], ["N", 0.272, 0.7002, 0.4858], ["O", 0.9722, 0.8773, 0.1148], ["O", 0.8114, 0.5223, 0.4722], ["N", 0.4548, 0.4407, 0.0658], ["In", 0.5038, 0.0438, 0.8546], ["O", 0.3613, 0.7149, 0.2226], ["Y", 0.4697, 0.7349, 0.7848], ["In", 0.5612, 0.3066, 0.4747], ["Y", 0.524, 0.3742, 0.2259], ["O", 0.7977, 0.8306, 0.9116], ["N", 0.0756, 0.8951, 0.8492], ["O", 0.3718, 0.5807, 0.7166], ["O", 0.2042, 0.8164, 0.0749], ["O", 0.9264, 0.3504, 0.0235], ["In", 0.6914, 0.0979, 0.383], ["In", 0.554, 0.9649, 0.6288], ["O", 0.8725, 0.093, 0.8247], ["Y", 0.158, 0.0414, 0.4348], ["O", 0.2962, 0.7974, 0.7383], ["In", 0.2109, 0.6633, 0.1601], ["O", 0.8496, 0.5314, 0.7275], ["O", 0.8661, 0.7639, 0.7049], ["N", 0.9569, 0.296, 0.6011], ["O", 0.0742, 0.659, 0.6854], ["Y", 0.4326, 0.4205, 0.7101], ["O", 0.4777, 0.8101, 0.6068], ["N", 0.4915, 0.1587, 0.9838], ["N", 0.0847, 0.4179, 0.8154], ["In", 0.104, 0.3451, 0.5134], ["In", 0.2851, 0.3287, 0.3602], ["O", 0.7725, 0.7616, 0.2832], ["O", 0.9768, 0.7714, 0.4949], ["In", 0.0608, 0.7838, 0.9735], ["O", 0.6375, 0.5255, 0.1686], ["N", 0.9648, 0.6418, 0.9999], ["O", 0.1675, 0.18, 0.5632], ["Y", 0.0634, 0.4829, 0.9865], ["In", 0.6406, 0.8589, 0.9679], ["In", 0.4251, 0.0664, 0.3215], ["Y", 0.8001, 0.2007, 0.9572], ["In", 0.9498, 0.1501, 0.3236], ["In", 0.2894, 0.411, 0.0983], ["In", 0.5417, 0.5869, 0.0343], ["N", 0.4101, 0.225, 0.4463], ["N", 0.7674, 0.3229, 0.809], ["N", 0.5054, 0.7467, 0.9862], ["Y", 0.7098, 0.5741, 0.3288], ["In", 0.32, 0.8573, 0.5549], ["O", 0.613, 0.6327, 0.711], ["N", 0.5676, 0.6827, 0.3994], ["In", 0.6235, 0.7192, 0.5622], ["N", 0.7083, 0.0193, 0.0222], ["N", 0.7117, 0.8777, 0.555], ["O", 0.5723, 0.1764, 0.2732], ["O", 0.3566, 0.9761, 0.9463], ["N", 0.1083, 0.1336, 0.2612], ["In", 0.6145, 0.8362, 0.3206], ["Y", 0.0335, 0.8361, 0.6772], ["O", 0.1197, 0.1208, 0.7841], ["O", 0.9179, 0.973, 0.6403], ["O", 0.3856, 0.47, 0.3175], ["Y", 0.9154, 0.7103, 0.1777], ["O", 0.7143, 0.5598, 0.9393], ["O", 0.5854, 0.3708, 0.6341], ["Y", 0.3156, 0.135, 0.0553], ["Y", 0.0167, 0.4776, 0.2981], ["Y", 0.3892, 0.8558, 0.1032], ["O", 0.3477, 0.271, 0.1998], ["O", 0.1446, 0.0791, 0.0266], ["O", 0.5337, 0.4384, 0.847], ["N", 0.6393, 0.9448, 0.4689]]}, "structure_after_r2scan": {"lattice_angstrom": [[12.35, 0.027, -0.059], [0.027, 12.098, -0.176], [-0.059, -0.176, 11.981]], "sites_fractional": [["N", 0.7154, 0.2238, 0.5005], ["O", 0.3284, 0.279, 0.7327], ["Y", 0.781, 0.459, 0.0704], ["N", 0.524, 0.9485, 0.2233], ["In", 0.7061, 0.2315, 0.677], ["In", 0.586, 0.0879, 0.1234], ["In", 0.5344, 0.3216, 0.9681], ["In", 0.8313, 0.3495, 0.4753], ["N", 0.0718, 0.6509, 0.2564], ["Y", 0.864, 0.9083, 0.4569], ["O", 0.3421, 0.0056, 0.4658], ["In", 0.9262, 0.3745, 0.7589], ["Y", 0.7793, 0.9344, 0.7553], ["O", 0.9312, 0.1172, 0.056], ["In", 0.2354, 0.6472, 0.6545], ["Y", 0.0679, 0.2327, 0.1098], ["In", 0.4024, 0.6395, 0.3753], ["O", 0.8628, 0.5409, 0.2161], ["O", 0.6328, 0.0904, 0.7227], ["In", 0.1794, 0.2799, 0.8147], ["O", 0.135, 0.8901, 0.3364], ["In", 0.0135, 0.0449, 0.9081], ["O", 0.6318, 0.4173, 0.3682], ["In", 0.1216, 0.7336, 0.4037], ["O", 0.3139, 0.0153, 0.1915], ["O", 0.0539, 0.5066, 0.4793], ["In", 0.3375, 0.1599, 0.5941], ["Y", 0.9322, 0.6095, 0.5839], ["O", 0.9342, 0.3155, 0.3399], ["O", 0.2171, 0.2845, 0.9912], ["N", 0.8253, 0.0284, 0.2954], ["O", 0.1192, 0.4053, 0.1667], ["O", 0.9844, 0.0578, 0.4698], ["In", 0.6836, 0.4822, 0.7711], ["O", 0.2206, 0.5547, 0.0283], ["O", 0.1711, 0.9373, 0.6063], ["N", 0.5796, 0.8943, 0.7997], ["O", 0.3944, 0.0366, 0.7017], ["O", 0.6814, 0.3062, 0.0631], ["In", 0.8387, 0.984, 0.1236], ["Y", 0.2428, 0.9609, 0.8028], ["In", 0.9975, 0.1247, 0.6389], ["Y", 0.1333, 0.9635, 0.172], ["Y", 0.8415, 0.6706, 0.857], ["N", 0.2721, 0.7006, 0.486], ["O", 0.9739, 0.8769, 0.1151], ["O", 0.8213, 0.5207, 0.4663], ["N", 0.4529, 0.4423, 0.0676], ["In", 0.501, 0.0424, 0.8551], ["O", 0.3613, 0.7145, 0.2224], ["Y", 0.4694, 0.7361, 0.7846], ["In", 0.563, 0.3073, 0.4732], ["Y", 0.5247, 0.3779, 0.2278], ["O", 0.7973, 0.8337, 0.9129], ["N", 0.0752, 0.8933, 0.8488], ["O", 0.3709, 0.5801, 0.7164], ["O", 0.2054, 0.8137, 0.0721], ["O", 0.9251, 0.3496, 0.0253], ["In", 0.6915, 0.0959, 0.3795], ["In", 0.5521, 0.9656, 0.6258], ["O", 0.87, 0.0933, 0.8242], ["Y", 0.158, 0.0386, 0.4351], ["O", 0.2996, 0.7999, 0.7392], ["In", 0.2108, 0.6651, 0.1614], ["O", 0.8481, 0.5296, 0.725], ["O", 0.8662, 0.7618, 0.702], ["N", 0.9529, 0.2929, 0.598], ["O", 0.0776, 0.6633, 0.6839], ["Y", 0.432, 0.4196, 0.7149], ["O", 0.4774, 0.8094, 0.6033], ["N", 0.4881, 0.1597, 0.9869], ["N", 0.0807, 0.4165, 0.8133], ["In", 0.1005, 0.3418, 0.5157], ["In", 0.2896, 0.3306, 0.3626], ["O", 0.7789, 0.7675, 0.296], ["O", 0.976, 0.7691, 0.4905], ["In", 0.0608, 0.781, 0.9706], ["O", 0.6379, 0.5261, 0.1677], ["N", 0.965, 0.6419, 0.9983], ["O", 0.1688, 0.183, 0.5639], ["Y", 0.0612, 0.4806, 0.9886], ["In", 0.64, 0.8592, 0.966], ["In", 0.4254, 0.0691, 0.3259], ["Y", 0.8013, 0.2036, 0.9592], ["In", 0.9509, 0.1435, 0.3232], ["In", 0.29, 0.4117, 0.0966], ["In", 0.5418, 0.5846, 0.0292], ["N", 0.412, 0.2256, 0.449], ["N", 0.7667, 0.3254, 0.8117], ["N", 0.5082, 0.7473, 0.9871], ["Y", 0.7128, 0.5752, 0.3297], ["In", 0.32, 0.8593, 0.5579], ["O", 0.6116, 0.6329, 0.7098], ["N", 0.5693, 0.683, 0.3951], ["In", 0.6239, 0.7198, 0.5626], ["N", 0.7057, 0.022, 0.0211], ["N", 0.7112, 0.8781, 0.5577], ["O", 0.5733, 0.1818, 0.2756], ["O", 0.3571, 0.9737, 0.9485], ["N", 0.1087, 0.1327, 0.2643], ["In", 0.6149, 0.8355, 0.3192], ["Y", 0.0298, 0.8395, 0.6722], ["O", 0.1131, 0.1208, 0.782], ["O", 0.9122, 0.9726, 0.6381], ["O", 0.392, 0.4702, 0.3279], ["Y", 0.918, 0.7121, 0.1807], ["O", 0.7158, 0.5653, 0.9388], ["O", 0.5839, 0.3701, 0.6384], ["Y", 0.3157, 0.1358, 0.0575], ["Y", 0.0129, 0.4774, 0.2991], ["Y", 0.3897, 0.8548, 0.1036], ["O", 0.3483, 0.273, 0.1998], ["O", 0.1464, 0.0788, 0.0244], ["O", 0.5357, 0.4455, 0.8535], ["N", 0.6439, 0.9442, 0.4697]]}, "run_times": ["r²SCAN and HSE06 on the channel's crystal in our DFT code (8 atoms): 46 s on 16 vCPUs (Intel Xeon).", "melt, quench and vibrations of the glass with PET-MAD, 6 runs (115 atoms): 1,806 to 2,741 s each on 4 vCPUs (AMD EPYC).", "r²SCAN relaxation of the glass in our DFT code, 6 runs (115 atoms): 207 to 934 s each on 16 vCPUs (AMD EPYC, Intel Xeon).", "levels of the glass in our DFT code, once with HSE06 and twice with dielectric-dependent PBE0, 6 runs (115 atoms): 429 to 728 s each on 16 vCPUs (AMD EPYC, Intel Xeon).", "melt and quench of the insulator on the channel with PET-MAD, 10 runs (241 atoms): 912 to 1,546 s each on 16 vCPUs (AMD EPYC).", "r²SCAN relaxation of the stack in our DFT code, 10 runs (241 atoms): 264 to 825 s each on 16 vCPUs (AMD EPYC, Intel Xeon)."]}